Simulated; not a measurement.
{"formula": "Y2Mo3O12", "space_group": "P-42_1m", "property": "Bader charges", "method": {"name": "r²SCAN, with Bader's analysis of the density", "program": "our DFT code", "known_error": "In our tests on over 100 crystals, our DFT code's and VASP's mean charges of an element differed by 0.01 e in the median, and by about 0.3 e at most, in perchlorates, where our DFT code's match a calculation with all the electrons."}, "notes": ["Sites are numbered by element in the order of the structure's list, and are given only where an element's atoms differ by 0.05 e or more.", "A Bader charge is not an oxidation state: in a salt it's usually smaller, and in an alloy it also counts how the atoms share the space.", "Our own script averages the atoms' charges, and gives any maximum of the density on a bond between two like atoms of a non-metal or metalloid to those atoms.", "The remaining notes are on the crystal's structure and ground state.", "A real form can lie above another if it is made at high pressure or temperature. DFT can also misrank two forms, as r²SCAN puts rutile above anatase, and hcp Co above bcc.", "In a wide-gap oxide of Ti, V, Nb, Ta, Mo or W, the gap in r²SCAN is typically 0 to 15% below the measured edge of absorption, by our tests."], "caution": "The crystal's structure or ground state is in some doubt; see the notes after the results.", "values": {"mean_charges_e": {"Y": 2.35, "Mo": 2.76, "O": -1.08}, "charges_of_unlike_sites_e": {"O1": -1.07, "O2": -1.16, "O3": -1.06, "O4": -1.07}, "mean_basin_volumes_Å3": {"Y": 12.8, "Mo": 11.4, "O": 17.6}}, "structure": {"cell": {"a": 7.366, "c": 10.569}, "sites": [["Y", "4e", 0.1865, 0.6865, 0.2615], ["Mo", "2a", 0, 0, 0], ["Mo", "4e", 0.2069, 0.7069, 0.6444], ["O", "4e", 0.1946, 0.6946, 0.4789], ["O", "4e", 0.3734, 0.8734, 0.6904], ["O", "8f", 0.0045, 0.225, 0.704], ["O", "8f", 0.0407, 0.8095, 0.0967]], "relaxed_in": "r²SCAN", "starting_structure": "a calculated one from the Materials Project"}, "ground_state": {"method": "r²SCAN", "program": "our DFT code", "energy_above_hull_meV_per_atom": 8, "magnetic_order": "none"}, "notes_on_the_results": {"notes": ["The basins leave out 5% of the cell, where the density is under 0.001 electrons per bohr³.", "The remaining notes are on the crystal's structure and ground state.", "The crystal lies 8 meV per atom above another structure of this formula, one built by analogy with a form of Sm₂Mo₃O₁₂, in space group C2/c."]}, "run_times": {"this_property": ["Our DFT code, r²SCAN single point with Bader charges (34 atoms, 64 k-points): 75 s on 4 vCPUs (AMD EPYC)."]}}